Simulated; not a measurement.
{"formula": "Ir3Si", "space_group": "I4/mcm", "property": "surface energy and work function", "of": {"face": "(0 0 1)", "terminations": ["2 Ir, with IrSi at 1.99 Å beneath it as cut", "IrSi, with 2 Ir at 1.99 Å beneath it as cut"]}, "method": {"name": "r²SCAN on a slab", "program": "dft", "known_error": "In our r²SCAN tests, work functions were 0.2 eV too low on average and up to 0.7 (37 faces of 16 crystals), and five elements' mean surface energies within 21% of measurement; compounds' are untested."}, "notes": ["The surface stress is rough: in our test on one face of a metal, it went from 0.8 to 1.9 N/m with the mesh and the thickness.", "The cut breaks 29.1 Ir–Ir (2.77 Å) and 14.5 Ir–Si (2.42 Å) bonds per nm², for the two new faces together.", "The slab's two sides differ, so its energy and stress are their means, and any pair of numbers is in the order of the terminations.", "The slab is bare and stoichiometric. A learned potential (PET-OMat) chose its cut and starting positions, from which r²SCAN relaxed it, with its middle held. A reconstruction may have been missed, and no other thickness was tried.", "The values leave out spin–orbit coupling."], "values": {"mean_surface_energy_J_per_m2": 2.79, "work_function_eV": [5.24, 4.73], "mean_tensile_surface_stress_averaged_over_directions_N_per_m": 3.6, "outer_atoms_move_out_from_slab_middle_A": [{"Ir": -0.09}, {"Ir": -0.03, "Si": -0.02}]}, "structure": {"cell": {"a": 5.244, "c": 7.978}, "sites": [["Ir", "4a", 0, 0, 0.25], ["Ir", "8h", 0.184, 0.684, 0], ["Si", "4b", 0, 0.5, 0.25]], "relaxed_in": "r²SCAN", "starting_structure": "a calculated one from the Materials Project", "slab": {"atoms": 24, "thickness_A": 12.0, "surface_cell": {"a": 5.24, "b": 5.24, "gamma": 90.0}}}, "ground_state": {"method": "r²SCAN", "program": "dft", "energy_above_hull_meV_per_atom": 29, "magnetic_order": "none"}, "run_times": {"this_property": ["The learned potential PET-OMat, first guess at the structure, which DFT may not use (8 atoms): 7 s on 4 vCPUs (Intel Xeon).", "The learned potential PET-OMat, screening and relaxations of candidate slabs, 3 runs (at most 112 atoms): from 30 s (1 face) to 6.5 min (12 faces) on 16 vCPUs (AMD EPYC), summing to 7.5 min.", "r²SCAN relaxation in a fixed cell, 4 runs (24 atoms, 49 k-points, cell with vacuum): from 44 s to 5.2 min (both of those: 5 steps) on 16 vCPUs, summing to 11 min.", "r²SCAN single point, 4 runs (24 atoms, cell with vacuum): from 21 s (121 k-points) to 1.8 min (110 k-points) on 16 vCPUs, summing to 3.4 min.", "r²SCAN single point, 3 runs (8 atoms): from 29 s (1,800 k-points) to 48 s (1,650 k-points) on 4 vCPUs (AMD EPYC), summing to 1.9 min.", "Together these used 5.9 vCPU-hours.", "These runs were for 4 cuts of its faces together."]}}